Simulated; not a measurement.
{"formula": "HfFe2Si2", "space_group": "Pbcm", "property": "band gap", "method": {"name": "HSE06, without phonons or spin–orbit coupling", "program": "dft", "known_error": "In our tests HSE06 closed several narrow gaps, of up to 0.3 eV, and an optical one of 0.75 eV. A zero can also be false where the real crystal has a lower symmetry."}, "notes": ["The remaining notes are on the crystal's structure and ground state.", "r²SCAN can give a metal moments that are too large, or that the real one lacks, and can choose the wrong order."], "caution": "Some of these results are doubtful; see the notes after them.", "values": {"band_gap_eV": 0.0}, "structure": {"cell": {"a": 7.42, "b": 7.1, "c": 4.992}, "sites": [["Hf", "4d", 0.2476, 0.1005, 0.25], ["Fe", "4c", 0.6135, 0.25, 0], ["Fe", "4d", 0.1103, 0.4865, 0.25], ["Si", "4c", 0.9425, 0.25, 0], ["Si", "4d", 0.4162, 0.4501, 0.25]], "relaxed_in": "r²SCAN", "starting_structure": "a calculated one from the Materials Project"}, "ground_state": {"method": "r²SCAN", "program": "dft", "energy_above_hull_meV_per_atom": 0, "band_gap_eV": 0.0, "band_gap_with_spin_orbit_eV": 0.0, "magnetic_order": "antiferromagnetic"}, "notes_on_the_results": {"notes": ["The moments change markedly in HSE06: one on Fe is 2.18 μB, against 1.29 μB in r²SCAN."]}, "run_times": {"this_property": ["HSE06 single point with band energies (20 atoms, 54 k-points, bands at 14 k-points, spin-polarised): 21 min on 16 vCPUs (AMD EPYC).", "HSE06 single point (20 atoms, 54 k-points, spin-polarised): 6.0 min on 16 vCPUs (AMD EPYC).", "Together these used 7.3 vCPU-hours."]}}